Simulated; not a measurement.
{"material": "amorphous Al₄₆Hf₃₂Si₂₂ oxide", "nominal_atomic_percent": {"Al": 16.61, "Hf": 11.55, "O": 63.9, "Si": 7.94}, "how_its_cells_were_made": "The learned potential PET-MAD-S 1.6 cooled 6 melts of about 99 atoms (starting temperature 4000 to 4400 K) at 88 to 97 K/ps, with its pressure corrected to DFT's, to 45% of their starting temperature, and then to 300 K in a few ps. VASP, in r²SCAN+rVV10 without spin, then relaxed each glass's atoms and volume at 0 K. Springs kept the hot anions from pairing. So fast a quench leaves more disorder than a real glass has, and the composition may really crystallise or unmix.", "cells": 6, "density": {"method": "The volume that VASP's r²SCAN+rVV10 gave after the learned potential's quench.", "known_error": "It was 4% from the measured density (root mean square) in 45 oxide glasses and dense films.", "g_per_cm3": 5.2}, "thermal_conductivity": {"method": "Calculated by the harmonic theory of Allen and Feldman, in r²SCAN+rVV10 without spin, by our plane-wave PAW DFT code. That relaxed each cell's atoms again at its volume, to 0.003 eV/Å, and found its force constants by perturbation theory, at 500 eV and Γ. They were interpolated to 4×4×4 wavevectors, with the long-ranged forces of the Born charges. A mode's diffusivity sums its couplings to the others by the heat flux, and we gave that sum's delta function a Gaussian's standard deviation of 1.4 to 1.5 meV, which is four spacings of the lower half of the modes. The modes have Bose–Einstein statistics, and the structure is frozen at every temperature. Anharmonicity, the long free paths of sound waves, any electrons' heat and a film's interfaces are left out.", "known_error": "It usually reads low, and it failed its check on films. For about 55 bulk oxide glasses at room temperature, it gave a median 0.8 of the measured value, and 0.65 to 1.1 for eight in ten. About a quarter of those were measured as diffusivities, which we multiplied by our own heat capacities. For 19 oxide and nitride films the median was 0.8 too, but that range was 0.5 to 1.6, and it predicted the changes between one laboratory's films no better than assuming none. In–Zn and In–Ga–Zn oxides read 0.45 to 0.75, and no oxide of Hf or Zr could be checked. Other temperatures are nearly unchecked, and the cold values can be much lower still, as Si₃N₄'s was at 100 K.", "numerical_tests": "In tests on three to fourteen oxide cells each, other k-points, a higher cutoff or HSE06 moved the value at 300 K by under 2%. Twice the atoms moved Al₂O₃'s by 2%, and SiO₂'s by −1 ± 8%. VASP's force constants, with our own sum, agreed within 3% in two cells.", "cautions": ["Some of these results are doubtful; see the notes after them."], "at_300_k_w_per_m_k": 0.819, "its_standard_error_over_the_cells": 0.02, "by_cell_at_300_k_w_per_m_k": {"1": 0.844, "2": 0.888, "3": 0.785, "4": 0.838, "5": 0.74, "6": 0.821}, "thermal_diffusivity_at_300_k_mm2_per_s": 0.356, "by_temperature_w_per_m_k": {"100 K": 0.356, "150 K": 0.521, "200 K": 0.649, "250 K": 0.747, "300 K": 0.819, "400 K": 0.915, "500 K": 0.972, "600 K": 1.01}, "notes_on_the_results": {"cautions": ["In cell 3, some interpolated modes away from Γ are imaginary, and are left out."]}}, "minimum_thermal_conductivity": {"method": "Cahill and Pohl's formula, for comparison, with the speeds of sound from Voigt's averages of VASP's r²SCAN+rVV10 elastic constants. For those a learned potential proposed how the ions follow a strain.", "known_error": "For about 75 oxides and nitrides, the value at 300 K was a median 1.0 times the measured one, and 0.7 to 1.6 for eight in ten. Such cells' Young's moduli average about a fifth under the measured ones, so the speeds are probably a tenth low.", "longitudinal_and_transverse_speeds_km_per_s": [5.42, 2.97], "at_300_k_w_per_m_k": 1.1, "at_high_temperature_w_per_m_k": 1.2}, "thermodynamics": {"method": "Our harmonic sums over the same r²SCAN+rVV10 modes of our DFT code, at constant volume.", "known_error": "They weren't checked against measurements. They leave out anharmonicity, expansion, the glass transition and the configurational entropy.", "heat_capacity_j_per_g_k": {"100 K": 0.156, "150 K": 0.249, "200 K": 0.329, "250 K": 0.393, "300 K": 0.443, "400 K": 0.513, "500 K": 0.556, "600 K": 0.584}, "vibrational_entropy_at_300_k_j_per_k_and_mole_of_atoms": 15.8, "zero_point_energy_mev_per_atom": 86.0}, "vibrations": {"method": "Our sums over the same harmonic r²SCAN+rVV10 modes and Allen–Feldman diffusivities of our DFT code, with the cells pooled. A participation ratio is 1 where all atoms share a mode's energy equally.", "known_error": "They weren't checked against measurements. In four cells of various glasses, VASP's wavenumbers agreed within about 5 cm⁻¹ (root mean square). So small a cell describes the lowest band poorly, and overstates a localised mode's participation ratio.", "columns": ["per cent of the modes", "their mean diffusivity in mm²/s", "per cent of the conductivity at 300 K", "their mean participation ratio at Γ", "per cent of the infrared intensity at Γ, by the Born charges of every cell"], "by_wavenumber_per_cm": {"0 to 100": [6.0, 0.623, 15.6, 0.17, 0.6], "100 to 200": [13.7, 0.404, 22.1, 0.31, 2.8], "200 to 300": [13.8, 0.37, 18.9, 0.42, 5.8], "300 to 400": [13.3, 0.342, 15.2, 0.42, 9.8], "400 to 500": [12.5, 0.297, 10.8, 0.38, 12.5], "500 to 600": [11.1, 0.274, 7.4, 0.34, 17.2], "600 to 700": [8.8, 0.271, 4.8, 0.28, 14.5], "700 to 800": [7.2, 0.255, 2.9, 0.24, 11.0], "800 to 900": [5.3, 0.177, 1.2, 0.14, 8.2], "900 to 1000": [4.3, 0.148, 0.6, 0.1, 7.2], "1000 to 1100": [2.9, 0.154, 0.3, 0.07, 7.3], "1100 to 1200": [1.0, 0.135, 0.1, 0.03, 3.0], "1200 to 1300": [0.1, 0.007, 0.0, 0.04, 0.1]}}, "dielectric_response": {"method": "Perturbation theory in r²SCAN+rVV10 by our DFT code, on a shifted 2×2×2 mesh, with the ions' part from the harmonic modes at Γ. One soft mode can dominate that part in a cell, so these are medians over every cell.", "known_error": "These weren't themselves checked against measurements. In 356 oxide cells both constants were a median 2% above those of a method in VASP, whose static constant erred by about 25% against measured oxides. That one was 1.6 to 1.8 times too high for five of nine films with much La or Zr, and only 0.4 to 0.6 of the four highest measured constants, those of Nb₂O₅, SrTa₂O₆, LaLuO₃ and a bismuth borate.", "electronic_dielectric_constant": 3.18, "static_dielectric_constant": 11.2, "mean_born_charges_e": {"Al": 2.88, "Hf": 4.54, "O": -2.0, "Si": 3.39}}, "run_times": ["r²SCAN+rVV10 relaxation, perturbation theory with a field and Allen–Feldman sums in our DFT code, 6 runs (97 to 102 atoms): 435 to 562 s each on 16 vCPUs (AMD EPYC)."]}